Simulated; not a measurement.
{"formula": "Zn2FeIrO6", "space_group": "P2_1/c", "property": "magnetic ground state among collinear orders", "method": {"name": "r²SCAN+U (U = 2.5 eV on Fe)", "program": "The DFT code, and the DFT code for spin–orbit coupling, in r²SCAN's locally collinear form", "known_error": "On oxides and halides with a U in our tests, it told rightly whether a magnet has a net moment or is an antiferromagnet in 158 of 184, missed measured ordered moments by 0.3 μB on average, and gave an order to 10 of 11 that really have none. Its competing phases and elements may have used any of our builds. Put on one zero, their energies agreed within 0.13 meV per atom in nine of ten, but about one magnetic run in fifty ended in another state."}, "notes": ["The moments are spins alone, and a site's is that within a sphere whose radius is about 0.4 of its atom's shortest bond. That holds only a third to three quarters of a 4d or 5d ion's spin.", "A label such as O2 counts that element's sites, in the structure's order.", "The values with spin–orbit coupling rest on a further run, with no atom moved and the spins started along c. All the others leave it out.", "The polarisation is averaged over about 0.1 eV.", "The ground state's two gaps alone don't show whether spin–orbit coupling has inverted the bands.", "The magnetic orders were compared without spin–orbit coupling, which is strong on Ir, and can change which is lowest."], "caution": "Some of these results are doubtful; see the notes after them.", "values": {"magnetic_order": "ferrimagnetic", "kind_of_order_is_decided_in_this_method": true, "net_moment_μB_per_formula_unit": 3.0, "magnetisation_T": 0.35, "site_moments_μB": {"Fe": 3.89, "Ir": -0.71, "O2": -0.11}, "spin_polarisation_at_fermi_level_percent": 100, "whole_band_gap_of_the_insulating_spin_eV": 1.42, "with_spin_orbit": {"sizes_of_spin_moments_μB": {"Fe": 3.9, "Ir": 0.62}, "net_spin_moment_μB_per_formula_unit": 3.3}, "without_it_on_the_same_k_points": {"sizes_of_spin_moments_μB": {"Fe": 3.9, "Ir": 0.72}, "net_spin_moment_μB_per_formula_unit": 3.0}, "list_of_orders": [{"order": "the ground state's order (spins opposed in all of the Fe–Ir pairs at 3.67 Å, all at 3.78 Å and none of the Fe–Fe pairs at 5.19 Å)", "energy_meV_per_magnetic_atom": -50}, {"order": "spins opposed in all of the Fe–Ir pairs at 3.67 Å, half at 3.78 Å and none of the Fe–Fe pairs at 5.19 Å", "energy_meV_per_magnetic_atom": -44}, {"order": "spins opposed in all of the Fe–Ir pairs at 3.67 Å, none at 3.78 Å and none of the Fe–Fe pairs at 5.19 Å", "energy_meV_per_magnetic_atom": -38}, {"order": "parallel spins", "energy_meV_per_magnetic_atom": 0}]}, "structure": {"cell": {"a": 5.152, "b": 5.153, "c": 9.162, "beta": 123.7}, "sites": [["Zn", "4e", 0.2536, 0.0331, 0.7454], ["Fe", "2a", 0, 0, 0], ["Ir", "2d", 0.5, 0, 0.5], ["O", "4e", 0.1091, 0.1768, 0.4347], ["O", "4e", 0.2678, 0.6819, 0.4327], ["O", "4e", 0.3737, 0.0866, 0.2551]], "relaxed_in": "r²SCAN+U (U = 2.5 eV on Fe)", "starting_structure": "a calculated one from the Alexandria database"}, "ground_state": {"method": "r²SCAN+U", "program": "The DFT code, and the DFT code for spin–orbit coupling, in r²SCAN's locally collinear form", "energy_above_hull_meV_per_atom": 89}, "notes_on_the_results": {"notes": ["By their coarse meshes of k-points, the list's energies can be several meV off.", "Spins are opposed in all of the Fe–Ir pairs at 3.64 Å and in all at 3.81 Å.", "This is the lowest state found from 20 collinear starts. The list's distances and energies, per Fe or Ir atom, are from rougher runs with fewer k-points, on the structure relaxed from parallel spins. With the two compared states relaxed and with the full k-points, this state lies 59 meV per Fe or Ir atom below parallel spins. The list leaves out further states, from −34 up.", "The electrons with a U may settle in several states, and this is the lowest that a search found in this cell.", "It is a half-metal, with its gap in the minority spin.", "The crystal comes out as a metal with its U, which suits insulators: a U favours moments, and an order of charges or orbitals that would open a gap can be missed.", "That build's U acts on slightly different orbitals, and its runs started from the ground state's moments, but not from its filling of the orbitals. The run with the coupling has a gap of 0.11 eV, and the ground state has none without it, where one under 0.05 eV counts as none. With the coupling, single spins ended up to 17° from their starting order and axis, so its changes include that. The spins' common axis was held where it started, and another may be lower in energy. Of the run without the coupling, the DFT code warned, as it usually does for a metal with a U, that a state with another order of spins, orbitals or charges may be lower and have a gap.", "With spin–orbit coupling, Ir's spin density can point many ways within each atom, and r²SCAN has no unique form for that. The run with it takes the locally collinear form, which follows the spin's direction at each point. The gap and Ir's spin can depend strongly on that choice, and on the code. The projected form, which is the DFT code's default and takes only the spin along one axis, tends to give narrower gaps, and the multicollinear form wider ones. None is known to be the most accurate.", "The integral of the spin density's size, whatever its direction, is 5.72 μB per formula unit with the coupling and 5.85 without it."]}}